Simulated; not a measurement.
{"formula": "NiMnSbO6", "space_group": "P-31c", "property": "magnetocrystalline anisotropy and orbital moments", "method": {"name": "r²SCAN with spin–orbit coupling, by second variation with a local stand-in for r²SCAN's exchange–correlation kernel in the spins' response", "program": "dft", "known_error": "On 20 ferromagnetic metals in our tests, given their measured structures and orders, it had the measured easy direction for 15 and the anisotropy constant within a factor of two for 10, but another order can reverse its sign."}, "notes": ["The finest k-mesh has 2,560 points, with 110 empty bands and a smearing of 0.1 eV.", "In the calculated order, spins are opposed in all of the Mn–Ni pairs at 3.61 Å and in none of the Ni–Ni pairs at 4.28 Å. The real crystal's pattern can be another.", "The remaining notes are on the crystal's structure and ground state.", "r²SCAN+U can choose the wrong magnetic order, or give one to a crystal that really has none."], "caution": "The crystal's structure or ground state is in some doubt; see the notes after the results.", "structure": {"cell": {"a": 5.031, "c": 8.563}, "sites": [["Ni", "2b", 0, 0, 0], ["Mn", "2c", "1/3", "2/3", 0.25], ["Sb", "2d", "2/3", "1/3", 0.25], ["O", "12i", 0.0134, 0.3553, 0.1296]], "relaxed_in": "r²SCAN+U (U = 2.4 eV on Ni and 1.7 eV on Mn)", "starting_structure": "a calculated one from the Alexandria database"}, "values": {"anisotropy_constant_MJ_per_m3": null}, "ground_state": {"method": "r²SCAN+U", "program": "dft", "energy_above_hull_meV_per_atom": 154, "magnetic_order": "ferrimagnetic"}, "notes_on_the_results": {"notes": ["None of the figures below is given as a value, since it is an oxide or a halide that comes out as a metal, which is often false and then spoils the anisotropy.", "Spin–orbit coupling is added to the collinear state by second variation. In r²SCAN the spin moments within atomic spheres are Ni 1.82, Mn −2.39, O 0.15 μB. This calculation leaves out the U, so its moments and gap differ from the ground state's. The magnetic atoms are taken to be those of Ni and Mn.", "The spins come out lying in the plane at right angles to c. Along c they cost 0.046 meV per magnetic atom more, so K = −0.157 MJ/m³, to within about 0.013 from the k-points and their smearing.", "Orbital moments within atomic spheres, in second variation, with the spins along c and then along [1 −1 0], and positive where parallel to the atom's spin: Ni 0.091 and 0.100; Mn −0.014 and −0.016 μB.", "The remaining notes are on the crystal's structure and ground state.", "The Mn ions lie on a symmetry axis and, by a rough count from the net moment, may have their d level partly filled, and no run started from a Jahn–Teller distortion that alternates from ion to ion. So r²SCAN+U could have missed a gap that needs such a distortion, or an order of the orbitals or charges.", "The crystal comes out as a metal with its U, which suits insulators: a U favours moments, and an order of charges or orbitals that would open a gap can be missed."]}, "run_times": {"this_property": ["r²SCAN single point with force-theorem magnetic anisotropy, 2 runs (18 atoms, 320 k-points, spin-polarised): 44 s and 2.0 min (2,560-point k-mesh for the non-self-consistent bands) on 16 vCPUs (AMD EPYC).", "pymatgen, Ewald sums of magnetic dipoles: 1 s on 4 vCPUs (Intel Xeon).", "Together these used 43 vCPU-minutes."]}}